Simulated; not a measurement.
{"material": "amorphous Zr₀.₇Nb₀.₃O₁.₃₁N₀.₅₆ on GaN", "family": "amorphous insulators on GaN and silicon carbide", "design": {"channel": "GaN", "host": "Zr", "guest": "Nb", "share": 0.3, "nitrogen": 0.3}, "what": "one periodic stack of amorphous Zr₀.₇Nb₀.₃O₁.₃₁N₀.₅₆ and GaN(0001), with two interfaces", "formula": "Ga120Nb11Zr26H18N143O54", "method": "Quenched from the melt with the learned potential PET-MAD, and partly relaxed in r²SCAN with the channel's inner planes held. The barriers use this stack's line-up, HSE06 edges for the channel, and dielectric-dependent PBE0 edges for the vibrating glass. The channel is two mirrored halves, whose backs are capped with hydrogen and face each other across a gap.", "check_against_measurements": {"summary": "Barriers for holes were compared with 18 photoemission values from three groups, mostly of simple oxides on GaN. A change of insulator within one group's values was 0.63 eV off, against 1.03 eV for predicting no change, but among the metal oxides alone it was hardly better than predicting no change. Barriers for electrons failed the same check (1.6 eV off, no better than no change), and oxynitrides, the interface's own dipole and the other properties are unchecked.", "properties": {"barrier for holes": {"bar": "missed, with an error in a change of 0.63 eV, where 0.5 was allowed and predicting no change gives 1.03", "least_change_taken_as_resolved": "0.65 eV"}}, "failed": {"barrier for electrons": "an error in a change of 1.63 eV, against a bar of 0.50 and 1.60 for predicting no change"}}, "known_limit": "Against 12 measured cases on GaN and SiC, ten of this method's conduction edges were within about 0.8 eV, as often high as low. MgO's was about 3 eV too low, and that of an oxide of Al and Ti 1.5 eV too high. So a change in the barrier for electrons between insulators was no better than predicting none.", "caveats": ["By our own rule, a cell is partly crystallised if its cations' strongest Bragg peak is over half a perfect crystal's. Glassy ones have 0.15 to 0.4 of it, and some lie between.", "The hybrid's gaps of these glasses can miss those of real films by about 2 eV either way. Silica's is 9.9 eV against a measured 8.9 (Afanas'ev and Stesmans, 2000), and MgO's barriers on GaN are 2.3 eV for holes and 0.1 for electrons, against a measured 1.2 and 2.8 (Supardan and colleagues, 2019)."], "against_photoemission": "This very pair wasn't compared. In the check's ZrO₂ on GaN, the insulator's conduction edge over the channel's valence edge is 0.32 eV below one group's measured value, and the barrier for holes is 0.75 eV above one group's measured value. Nitrogen moves the valence edge, and this design may miss by another amount.", "quench_ps": 13.8, "partly_crystallised": false, "strongest_bragg_peak_of_the_cations": 0.178, "barriers_ev": {"electrons": 0.482, "holes": -0.219}, "r2scan_gap_at_one_k_point_ev": 2.152, "largest_force_left_ev_angstrom": 0.409, "structure_from_learned_potential": {"lattice_angstrom": [[9.567, 5.524, 0.0], [-9.567, 5.524, 0.0], [0.0, 0.0, 44.631]], "sites_fractional": [["Ga", 0.004, 0.5026, 0.628], ["Ga", 0.1724, 0.8365, 0.63], ["Ga", 0.0081, 0.0084, 0.6301], ["Ga", 0.17, 0.3356, 0.6262], ["Ga", 0.3382, 0.669, 0.6276], ["Ga", 0.3384, 0.1671, 0.6261], ["Ga", 0.499, 0.5018, 0.6297], ["Ga", 0.6707, 0.8378, 0.6278], ["Ga", 0.5022, 0.999, 0.6312], ["Ga", 0.6705, 0.3331, 0.6284], ["Ga", 0.8354, 0.6694, 0.6288], ["Ga", 0.8365, 0.1687, 0.6285], ["N", 0.1707, 0.6699, 0.6146], ["N", 0.338, 0.9994, 0.614], ["N", 0.1722, 0.1695, 0.6134], ["N", 0.3363, 0.5027, 0.6137], ["N", 0.5036, 0.8356, 0.6142], ["N", 0.506, 0.3381, 0.6147], ["N", 0.6671, 0.6663, 0.615], ["N", 0.8399, 0.004, 0.6139], ["N", 0.6672, 0.1658, 0.615], ["N", 0.8344, 0.502, 0.6146], ["N", 0.0043, 0.8371, 0.6159], ["N", 0.0022, 0.336, 0.6136], ["Ga", 0.1672, 0.6675, 0.5707], ["Ga", 0.3342, 0.9991, 0.5705], ["Ga", 0.1667, 0.1663, 0.5699], ["Ga", 0.3342, 0.5007, 0.5701], ["Ga", 0.5006, 0.8342, 0.5705], ["Ga", 0.5012, 0.3346, 0.5706], ["Ga", 0.6665, 0.6663, 0.5708], ["Ga", 0.8346, 0.0007, 0.5705], ["Ga", 0.6662, 0.1659, 0.5709], ["Ga", 0.8332, 0.5003, 0.5706], ["Ga", 0.001, 0.8342, 0.5712], ["Ga", 0.9998, 0.3336, 0.5701], ["N", 0.0, 0.5, 0.5561], ["N", 0.1667, 0.8333, 0.5561], ["N", 0.0, 0.0, 0.5561], ["N", 0.1667, 0.3333, 0.5561], ["N", 0.3333, 0.6667, 0.5561], ["N", 0.3333, 0.1667, 0.5561], ["N", 0.5, 0.5, 0.5561], ["N", 0.6667, 0.8333, 0.5561], ["N", 0.5, 0.0, 0.5561], ["N", 0.6667, 0.3333, 0.5561], ["N", 0.8333, 0.6667, 0.5561], ["N", 0.8333, 0.1667, 0.5561], ["Ga", 0.0, 0.5, 0.5123], ["Ga", 0.1667, 0.8333, 0.5123], ["Ga", 0.0, 0.0, 0.5123], ["Ga", 0.1667, 0.3333, 0.5123], ["Ga", 0.3333, 0.6667, 0.5123], ["Ga", 0.3333, 0.1667, 0.5123], ["Ga", 0.5, 0.5, 0.5123], ["Ga", 0.6667, 0.8333, 0.5123], ["Ga", 0.5, 0.0, 0.5123], ["Ga", 0.6667, 0.3333, 0.5123], ["Ga", 0.8333, 0.6667, 0.5123], ["Ga", 0.8333, 0.1667, 0.5123], ["N", 0.1667, 0.6667, 0.4979], ["N", 0.3333, 1.0, 0.4979], ["N", 0.1667, 0.1667, 0.4979], ["N", 0.3333, 0.5, 0.4979], ["N", 0.5, 0.8333, 0.4979], ["N", 0.5, 0.3333, 0.4979], ["N", 0.6667, 0.6667, 0.4979], ["N", 0.8333, 1.0, 0.4979], ["N", 0.6667, 0.1667, 0.4979], ["N", 0.8333, 0.5, 0.4979], ["N", 0.0, 0.8333, 0.4979], ["N", 1.0, 0.3333, 0.4979], ["Ga", 0.1667, 0.6667, 0.4541], ["Ga", 0.3333, 1.0, 0.4541], ["Ga", 0.1667, 0.1667, 0.4541], ["Ga", 0.3333, 0.5, 0.4541], ["Ga", 0.5, 0.8333, 0.4541], ["Ga", 0.5, 0.3333, 0.4541], ["Ga", 0.6667, 0.6667, 0.4541], ["Ga", 0.8333, 1.0, 0.4541], ["Ga", 0.6667, 0.1667, 0.4541], ["Ga", 0.8333, 0.5, 0.4541], ["Ga", 0.0, 0.8333, 0.4541], ["Ga", 1.0, 0.3333, 0.4541], ["N", 0.0, 0.5, 0.4397], ["N", 0.1667, 0.8333, 0.4397], ["N", 0.0, 0.0, 0.4397], ["N", 0.1667, 0.3333, 0.4397], ["N", 0.3333, 0.6667, 0.4397], ["N", 0.3333, 0.1667, 0.4397], ["N", 0.5, 0.5, 0.4397], ["N", 0.6667, 0.8333, 0.4397], ["N", 0.5, 0.0, 0.4397], ["N", 0.6667, 0.3333, 0.4397], ["N", 0.8333, 0.6667, 0.4397], ["N", 0.8333, 0.1667, 0.4397], ["Ga", 0.0, 0.5, 0.3959], ["Ga", 0.1667, 0.8333, 0.3959], ["Ga", 0.0, 0.0, 0.3959], ["Ga", 0.1667, 0.3333, 0.3959], ["Ga", 0.3333, 0.6667, 0.3959], ["Ga", 0.3333, 0.1667, 0.3959], ["Ga", 0.5, 0.5, 0.3959], ["Ga", 0.6667, 0.8333, 0.3959], ["Ga", 0.5, 0.0, 0.3959], ["Ga", 0.6667, 0.3333, 0.3959], ["Ga", 0.8333, 0.6667, 0.3959], ["Ga", 0.8333, 0.1667, 0.3959], ["N", 0.1667, 0.6667, 0.3815], ["N", 0.3333, 1.0, 0.3815], ["N", 0.1667, 0.1667, 0.3815], ["N", 0.3333, 0.5, 0.3815], ["N", 0.5, 0.8333, 0.3815], ["N", 0.5, 0.3333, 0.3815], ["N", 0.6667, 0.6667, 0.3815], ["N", 0.8333, 1.0, 0.3815], ["N", 0.6667, 0.1667, 0.3815], ["N", 0.8333, 0.5, 0.3815], ["N", 0.0, 0.8333, 0.3815], ["N", 1.0, 0.3333, 0.3815], ["H", 0.3333, 1.0, 0.3587], ["H", 0.1667, 0.1667, 0.3587], ["H", 0.3333, 0.5, 0.3587], ["H", 0.5, 0.8333, 0.3587], ["H", 0.6667, 0.6667, 0.3587], ["H", 0.6667, 0.1667, 0.3587], ["H", 0.8333, 0.5, 0.3587], ["H", 0.0, 0.8333, 0.3587], ["H", 1.0, 0.3333, 0.3587], ["Ga", 0.9959, 0.4998, 0.0028], ["Ga", 0.1643, 0.8303, 0.9979], ["Ga", 0.0015, 0.9996, 0.9989], ["Ga", 0.1622, 0.3341, 0.9998], ["Ga", 0.331, 0.6654, 0.0006], ["Ga", 0.332, 0.1684, 0.0012], ["Ga", 0.4951, 0.502, 0.998], ["Ga", 0.6647, 0.8324, 0.0073], ["Ga", 0.4956, 0.0007, 0.0012], ["Ga", 0.6641, 0.3388, 0.0001], ["Ga", 0.8318, 0.6668, 0.9974], ["Ga", 0.8302, 0.169, 0.0004], ["N", 0.1661, 0.6667, 0.0148], ["N", 0.3277, 0.9977, 0.0146], ["N", 0.1633, 0.1677, 0.0146], ["N", 0.3299, 0.4993, 0.0141], ["N", 0.4988, 0.835, 0.0149], ["N", 0.4976, 0.3379, 0.0147], ["N", 0.6659, 0.6663, 0.0143], ["N", 0.8332, 0.0012, 0.0131], ["N", 0.663, 0.1687, 0.0138], ["N", 0.8294, 0.5022, 0.0149], ["N", 0.9982, 0.8319, 0.0129], ["N", 0.9966, 0.3319, 0.0155], ["Ga", 0.1668, 0.6673, 0.0583], ["Ga", 0.3316, 0.9993, 0.0582], ["Ga", 0.1665, 0.1671, 0.0581], ["Ga", 0.3331, 0.4994, 0.058], ["Ga", 0.4984, 0.8335, 0.0593], ["Ga", 0.4997, 0.3341, 0.0581], ["Ga", 0.6669, 0.6643, 0.0586], ["Ga", 0.8356, 0.0019, 0.0586], ["Ga", 0.6663, 0.1676, 0.0581], ["Ga", 0.8325, 0.5003, 0.0584], ["Ga", 1.0, 0.8327, 0.0572], ["Ga", 0.0005, 0.3334, 0.0587], ["N", 0.0, 0.5, 0.0725], ["N", 0.1667, 0.8333, 0.0725], ["N", 0.0, 0.0, 0.0725], ["N", 0.1667, 0.3333, 0.0725], ["N", 0.3333, 0.6667, 0.0725], ["N", 0.3333, 0.1667, 0.0725], ["N", 0.5, 0.5, 0.0725], ["N", 0.6667, 0.8333, 0.0725], ["N", 0.5, 0.0, 0.0725], ["N", 0.6667, 0.3333, 0.0725], ["N", 0.8333, 0.6667, 0.0725], ["N", 0.8333, 0.1667, 0.0725], ["Ga", 0.0, 0.5, 0.1164], ["Ga", 0.1667, 0.8333, 0.1164], ["Ga", 0.0, 0.0, 0.1164], ["Ga", 0.1667, 0.3333, 0.1164], ["Ga", 0.3333, 0.6667, 0.1164], ["Ga", 0.3333, 0.1667, 0.1164], ["Ga", 0.5, 0.5, 0.1164], ["Ga", 0.6667, 0.8333, 0.1164], ["Ga", 0.5, 0.0, 0.1164], ["Ga", 0.6667, 0.3333, 0.1164], ["Ga", 0.8333, 0.6667, 0.1164], ["Ga", 0.8333, 0.1667, 0.1164], ["N", 0.1667, 0.6667, 0.1307], ["N", 0.3333, 1.0, 0.1307], ["N", 0.1667, 0.1667, 0.1307], ["N", 0.3333, 0.5, 0.1307], ["N", 0.5, 0.8333, 0.1307], ["N", 0.5, 0.3333, 0.1307], ["N", 0.6667, 0.6667, 0.1307], ["N", 0.8333, 1.0, 0.1307], ["N", 0.6667, 0.1667, 0.1307], ["N", 0.8333, 0.5, 0.1307], ["N", 0.0, 0.8333, 0.1307], ["N", 1.0, 0.3333, 0.1307], ["Ga", 0.1667, 0.6667, 0.1746], ["Ga", 0.3333, 1.0, 0.1746], ["Ga", 0.1667, 0.1667, 0.1746], ["Ga", 0.3333, 0.5, 0.1746], ["Ga", 0.5, 0.8333, 0.1746], ["Ga", 0.5, 0.3333, 0.1746], ["Ga", 0.6667, 0.6667, 0.1746], ["Ga", 0.8333, 1.0, 0.1746], ["Ga", 0.6667, 0.1667, 0.1746], ["Ga", 0.8333, 0.5, 0.1746], ["Ga", 0.0, 0.8333, 0.1746], ["Ga", 1.0, 0.3333, 0.1746], ["N", 0.0, 0.5, 0.1889], ["N", 0.1667, 0.8333, 0.1889], ["N", 0.0, 0.0, 0.1889], ["N", 0.1667, 0.3333, 0.1889], ["N", 0.3333, 0.6667, 0.1889], ["N", 0.3333, 0.1667, 0.1889], ["N", 0.5, 0.5, 0.1889], ["N", 0.6667, 0.8333, 0.1889], ["N", 0.5, 0.0, 0.1889], ["N", 0.6667, 0.3333, 0.1889], ["N", 0.8333, 0.6667, 0.1889], ["N", 0.8333, 0.1667, 0.1889], ["Ga", 0.0, 0.5, 0.2328], ["Ga", 0.1667, 0.8333, 0.2328], ["Ga", 0.0, 0.0, 0.2328], ["Ga", 0.1667, 0.3333, 0.2328], ["Ga", 0.3333, 0.6667, 0.2328], ["Ga", 0.3333, 0.1667, 0.2328], ["Ga", 0.5, 0.5, 0.2328], ["Ga", 0.6667, 0.8333, 0.2328], ["Ga", 0.5, 0.0, 0.2328], ["Ga", 0.6667, 0.3333, 0.2328], ["Ga", 0.8333, 0.6667, 0.2328], ["Ga", 0.8333, 0.1667, 0.2328], ["N", 0.1667, 0.6667, 0.2471], ["N", 0.3333, 1.0, 0.2471], ["N", 0.1667, 0.1667, 0.2471], ["N", 0.3333, 0.5, 0.2471], ["N", 0.5, 0.8333, 0.2471], ["N", 0.5, 0.3333, 0.2471], ["N", 0.6667, 0.6667, 0.2471], ["N", 0.8333, 1.0, 0.2471], ["N", 0.6667, 0.1667, 0.2471], ["N", 0.8333, 0.5, 0.2471], ["N", 0.0, 0.8333, 0.2471], ["N", 1.0, 0.3333, 0.2471], ["H", 0.3333, 1.0, 0.27], ["H", 0.1667, 0.1667, 0.27], ["H", 0.3333, 0.5, 0.27], ["H", 0.5, 0.8333, 0.27], ["H", 0.6667, 0.6667, 0.27], ["H", 0.6667, 0.1667, 0.27], ["H", 0.8333, 0.5, 0.27], ["H", 0.0, 0.8333, 0.27], ["H", 1.0, 0.3333, 0.27], ["N", 0.0299, 0.0335, 0.6734], ["O", 0.4808, 0.8685, 0.8481], ["O", 0.0649, 0.9539, 0.7866], ["N", 0.088, 0.3455, 0.7228], ["O", 0.0641, 0.8151, 0.8987], ["Zr", 0.2875, 0.4897, 0.7], ["O", 0.1907, 0.773, 0.78], ["Zr", 0.4678, 0.1746, 0.8197], ["O", 0.3826, 0.9868, 0.9058], ["O", 0.5875, 0.3186, 0.7849], ["N", 0.3177, 0.2467, 0.721], ["O", 0.4648, 0.4775, 0.6714], ["O", 0.7487, 0.0009, 0.8685], ["Zr", 0.7665, 0.5054, 0.768], ["O", 0.1667, 0.336, 0.6678], ["O", 0.0015, 0.2736, 0.899], ["Zr", 0.1568, 0.1556, 0.8076], ["Zr", 0.2168, 0.0484, 0.6997], ["Zr", 0.179, 0.982, 0.8735], ["O", 0.2166, 0.6196, 0.7187], ["O", 0.3414, 0.667, 0.67], ["N", 0.9769, 0.6198, 0.7336], ["N", 0.1695, 0.794, 0.9557], ["Zr", 0.2939, 0.8077, 0.8215], ["O", 0.2961, 0.4567, 0.8968], ["Zr", 0.8968, 0.9402, 0.7588], ["O", 0.5215, 0.3244, 0.905], ["O", 0.744, 0.7753, 0.8322], ["Nb", 0.3048, 0.5328, 0.8093], ["O", 0.8456, 0.3514, 0.7205], ["Nb", 0.1757, 0.1691, 0.9398], ["O", 0.6724, 0.1151, 0.7473], ["O", 0.2037, 0.8553, 0.6718], ["N", 0.908, 0.3908, 0.8557], ["O", 0.5895, 0.1582, 0.8525], ["N", 0.8188, 0.6459, 0.955], ["O", 0.7945, 0.5239, 0.9022], ["Nb", 0.3497, 0.8277, 0.6934], ["O", 0.5077, 0.1566, 0.7188], ["O", 0.8845, 0.0502, 0.7215], ["O", 0.3132, 0.9796, 0.8422], ["Zr", 0.8549, 0.5146, 0.6948], ["N", 0.7785, 0.1245, 0.8176], ["Nb", 0.9665, 0.5248, 0.8225], ["Zr", 0.9795, 0.6534, 0.9273], ["N", 0.5918, 0.5598, 0.7801], ["N", 0.8112, 0.5605, 0.8188], ["O", 0.4749, 0.9957, 0.9597], ["O", 0.979, 0.4848, 0.9619], ["Zr", 0.6553, 0.9024, 0.8223], ["O", 0.185, 0.5141, 0.7752], ["O", 0.3254, 0.159, 0.7851], ["Zr", 0.4933, 0.3352, 0.6945], ["Zr", 0.9078, 0.1946, 0.8544], ["Zr", 0.56, 0.7237, 0.7567], ["O", 0.3588, 0.1644, 0.667], ["O", 0.4223, 0.5354, 0.7339], ["Zr", 0.5746, 0.9924, 0.8844], ["O", 0.363, 0.6933, 0.9597], ["O", 0.5792, 0.5848, 0.9004], ["O", 0.5338, 0.8408, 0.9153], ["Nb", 0.9983, 0.1891, 0.6914], ["N", 0.4501, 0.7135, 0.7998], ["N", 0.3314, 0.1737, 0.9588], ["N", 0.8467, 0.1802, 0.6712], ["N", 0.2218, 0.1586, 0.8992], ["O", 0.836, 0.6742, 0.672], ["O", 0.675, 0.3321, 0.6725], ["O", 0.8351, 0.1862, 0.959], ["O", 0.6701, 0.1927, 0.9069], ["Zr", 0.6874, 0.1708, 0.7019], ["O", 0.6507, 0.4518, 0.7268], ["Zr", 0.1434, 0.4928, 0.8793], ["O", 0.0262, 0.9118, 0.725], ["O", 0.2899, 0.3611, 0.7903], ["Nb", 0.458, 0.0002, 0.7503], ["Nb", 0.0883, 0.8012, 0.7507], ["O", 0.3138, 0.2047, 0.8421], ["Zr", 0.9456, 0.7972, 0.8191], ["N", 0.9136, 0.4224, 0.7821], ["Nb", 0.3273, 0.8231, 0.9346], ["Zr", 0.707, 0.3463, 0.8755], ["Zr", 0.3874, 0.3512, 0.8756], ["Nb", 0.9832, 0.3331, 0.9391], ["O", 0.6954, 0.8444, 0.6682], ["N", 0.5022, 0.9761, 0.6742], ["N", 0.1963, 0.5821, 0.8361], ["Zr", 0.4299, 0.3542, 0.7621], ["O", 0.992, 0.5177, 0.6685], ["O", 0.4175, 0.5006, 0.8416], ["N", 0.2698, 0.9207, 0.7273], ["O", 0.0228, 0.0135, 0.9573], ["O", 0.8889, 0.7309, 0.7731], ["O", 0.0184, 0.5002, 0.9105], ["Nb", 0.6496, 0.5149, 0.9341], ["Zr", 0.6194, 0.5673, 0.8245], ["O", 0.7352, 0.7734, 0.7306], ["O", 0.6371, 0.3448, 0.9584], ["Zr", 0.4928, 0.1664, 0.9346], ["O", 0.4541, 0.9968, 0.7936], ["N", 0.5109, 0.5376, 0.9563], ["Zr", 0.4449, 0.6284, 0.9219], ["N", 0.1402, 0.325, 0.9562], ["N", 0.4682, 0.8518, 0.7335], ["N", 0.72, 0.9142, 0.7782], ["O", 0.9996, 0.1452, 0.778], ["O", 0.5711, 0.3823, 0.8486], ["Nb", 0.0636, 0.4834, 0.7429], ["O", 0.0987, 0.2746, 0.8379], ["Zr", 0.839, 0.8475, 0.6919], ["O", 0.2726, 0.681, 0.9037], ["O", 0.0428, 0.9873, 0.8433], ["N", 0.0759, 0.7323, 0.834], ["Zr", 0.8355, 0.1826, 0.7769]]}, "structure_after_r2scan": {"lattice_angstrom": [[9.567, 5.524, 0.0], [-9.567, 5.524, 0.0], [0.0, 0.0, 44.631]], "sites_fractional": [["Ga", 0.0037, 0.5007, 0.6282], ["Ga", 0.1723, 0.834, 0.6292], ["Ga", 0.0071, 0.0044, 0.63], ["Ga", 0.1683, 0.3324, 0.6269], ["Ga", 0.3367, 0.6654, 0.6281], ["Ga", 0.3383, 0.165, 0.626], ["Ga", 0.4977, 0.4985, 0.6301], ["Ga", 0.6699, 0.8343, 0.6278], ["Ga", 0.5016, 0.997, 0.6306], ["Ga", 0.6703, 0.3312, 0.6291], ["Ga", 0.8347, 0.6657, 0.6289], ["Ga", 0.8359, 0.1651, 0.6294], ["N", 0.1705, 0.6673, 0.6143], ["N", 0.338, 0.9981, 0.6135], ["N", 0.1717, 0.1674, 0.6135], ["N", 0.3349, 0.4995, 0.614], ["N", 0.5024, 0.8323, 0.6142], ["N", 0.5058, 0.3361, 0.6147], ["N", 0.6661, 0.6629, 0.615], ["N", 0.839, 0.0011, 0.614], ["N", 0.6679, 0.1645, 0.6152], ["N", 0.834, 0.4993, 0.6145], ["N", 0.0032, 0.8336, 0.6156], ["N", 0.001, 0.3331, 0.614], ["Ga", 0.1673, 0.667, 0.5707], ["Ga", 0.3342, 0.9991, 0.5704], ["Ga", 0.1667, 0.1662, 0.5702], ["Ga", 0.3339, 0.5002, 0.5704], ["Ga", 0.5003, 0.8337, 0.5707], ["Ga", 0.5015, 0.3346, 0.5708], ["Ga", 0.6663, 0.6658, 0.571], ["Ga", 0.8345, 0.0006, 0.5708], ["Ga", 0.6664, 0.1659, 0.5711], ["Ga", 0.8331, 0.4999, 0.5707], ["Ga", 0.0007, 0.8338, 0.5713], ["Ga", 0.9996, 0.3331, 0.5705], ["N", 0.0, 0.5, 0.5561], ["N", 0.1667, 0.8333, 0.5561], ["N", 0.0, 0.0, 0.5561], ["N", 0.1667, 0.3333, 0.5561], ["N", 0.3333, 0.6667, 0.5561], ["N", 0.3333, 0.1667, 0.5561], ["N", 0.5, 0.5, 0.5561], ["N", 0.6667, 0.8333, 0.5561], ["N", 0.5, 0.0, 0.5561], ["N", 0.6667, 0.3333, 0.5561], ["N", 0.8333, 0.6667, 0.5561], ["N", 0.8333, 0.1667, 0.5561], ["Ga", 0.0, 0.5, 0.5123], ["Ga", 0.1667, 0.8333, 0.5123], ["Ga", 0.0, 0.0, 0.5123], ["Ga", 0.1667, 0.3333, 0.5123], ["Ga", 0.3333, 0.6667, 0.5123], ["Ga", 0.3333, 0.1667, 0.5123], ["Ga", 0.5, 0.5, 0.5123], ["Ga", 0.6667, 0.8333, 0.5123], ["Ga", 0.5, 0.0, 0.5123], ["Ga", 0.6667, 0.3333, 0.5123], ["Ga", 0.8333, 0.6667, 0.5123], ["Ga", 0.8333, 0.1667, 0.5123], ["N", 0.1667, 0.6667, 0.4979], ["N", 0.3333, 1.0, 0.4979], ["N", 0.1667, 0.1667, 0.4979], ["N", 0.3333, 0.5, 0.4979], ["N", 0.5, 0.8333, 0.4979], ["N", 0.5, 0.3333, 0.4979], ["N", 0.6667, 0.6667, 0.4979], ["N", 0.8333, 1.0, 0.4979], ["N", 0.6667, 0.1667, 0.4979], ["N", 0.8333, 0.5, 0.4979], ["N", 0.0, 0.8333, 0.4979], ["N", 1.0, 0.3333, 0.4979], ["Ga", 0.1667, 0.6667, 0.4541], ["Ga", 0.3333, 1.0, 0.4541], ["Ga", 0.1667, 0.1667, 0.4541], ["Ga", 0.3333, 0.5, 0.4541], ["Ga", 0.5, 0.8333, 0.4541], ["Ga", 0.5, 0.3333, 0.4541], ["Ga", 0.6667, 0.6667, 0.4541], ["Ga", 0.8333, 1.0, 0.4541], ["Ga", 0.6667, 0.1667, 0.4541], ["Ga", 0.8333, 0.5, 0.4541], ["Ga", 0.0, 0.8333, 0.4541], ["Ga", 1.0, 0.3333, 0.4541], ["N", 0.0, 0.5, 0.4397], ["N", 0.1667, 0.8333, 0.4397], ["N", 0.0, 0.0, 0.4397], ["N", 0.1667, 0.3333, 0.4397], ["N", 0.3333, 0.6667, 0.4397], ["N", 0.3333, 0.1667, 0.4397], ["N", 0.5, 0.5, 0.4397], ["N", 0.6667, 0.8333, 0.4397], ["N", 0.5, 0.0, 0.4397], ["N", 0.6667, 0.3333, 0.4397], ["N", 0.8333, 0.6667, 0.4397], ["N", 0.8333, 0.1667, 0.4397], ["Ga", 0.0, 0.5, 0.3959], ["Ga", 0.1667, 0.8333, 0.3959], ["Ga", 0.0, 0.0, 0.3959], ["Ga", 0.1667, 0.3333, 0.3959], ["Ga", 0.3333, 0.6667, 0.3959], ["Ga", 0.3333, 0.1667, 0.3959], ["Ga", 0.5, 0.5, 0.3959], ["Ga", 0.6667, 0.8333, 0.3959], ["Ga", 0.5, 0.0, 0.3959], ["Ga", 0.6667, 0.3333, 0.3959], ["Ga", 0.8333, 0.6667, 0.3959], ["Ga", 0.8333, 0.1667, 0.3959], ["N", 0.1667, 0.6667, 0.3815], ["N", 0.3333, 1.0, 0.3815], ["N", 0.1667, 0.1667, 0.3815], ["N", 0.3333, 0.5, 0.3815], ["N", 0.5, 0.8333, 0.3815], ["N", 0.5, 0.3333, 0.3815], ["N", 0.6667, 0.6667, 0.3815], ["N", 0.8333, 1.0, 0.3815], ["N", 0.6667, 0.1667, 0.3815], ["N", 0.8333, 0.5, 0.3815], ["N", 0.0, 0.8333, 0.3815], ["N", 1.0, 0.3333, 0.3815], ["H", 0.3333, 1.0, 0.3587], ["H", 0.1667, 0.1667, 0.3587], ["H", 0.3333, 0.5, 0.3587], ["H", 0.5, 0.8333, 0.3587], ["H", 0.6667, 0.6667, 0.3587], ["H", 0.6667, 0.1667, 0.3587], ["H", 0.8333, 0.5, 0.3587], ["H", 0.0, 0.8333, 0.3587], ["H", 1.0, 0.3333, 0.3587], ["Ga", 0.9972, 0.5007, 0.0021], ["Ga", 0.1648, 0.8307, 0.9973], ["Ga", 0.0018, 0.0005, 0.9988], ["Ga", 0.1629, 0.3349, 0.9994], ["Ga", 0.3319, 0.6668, 0.0004], ["Ga", 0.3316, 0.1689, 0.0008], ["Ga", 0.4957, 0.5015, 0.998], ["Ga", 0.6647, 0.8328, 0.0068], ["Ga", 0.4954, 0.002, 0.0001], ["Ga", 0.6636, 0.3383, 0.9994], ["Ga", 0.8328, 0.6667, 0.9968], ["Ga", 0.8298, 0.1691, 0.0006], ["N", 0.1667, 0.6674, 0.0147], ["N", 0.3279, 0.9983, 0.0144], ["N", 0.1633, 0.1683, 0.0147], ["N", 0.3306, 0.5005, 0.0141], ["N", 0.4996, 0.8369, 0.0148], ["N", 0.4979, 0.3377, 0.0147], ["N", 0.6669, 0.667, 0.0141], ["N", 0.8335, 0.0015, 0.0133], ["N", 0.6627, 0.1689, 0.0137], ["N", 0.8299, 0.5015, 0.0145], ["N", 0.9988, 0.8326, 0.0128], ["N", 0.9969, 0.3327, 0.0154], ["Ga", 0.1667, 0.6673, 0.0581], ["Ga", 0.3316, 0.9993, 0.0578], ["Ga", 0.1665, 0.1673, 0.058], ["Ga", 0.333, 0.4995, 0.0578], ["Ga", 0.4985, 0.834, 0.059], ["Ga", 0.4998, 0.334, 0.0579], ["Ga", 0.6671, 0.6644, 0.0583], ["Ga", 0.8355, 0.0019, 0.0584], ["Ga", 0.6659, 0.1676, 0.0578], ["Ga", 0.8323, 0.5002, 0.0579], ["Ga", 0.0001, 0.8327, 0.057], ["Ga", 0.0006, 0.3337, 0.0584], ["N", 0.0, 0.5, 0.0725], ["N", 0.1667, 0.8333, 0.0725], ["N", 0.0, 0.0, 0.0725], ["N", 0.1667, 0.3333, 0.0725], ["N", 0.3333, 0.6667, 0.0725], ["N", 0.3333, 0.1667, 0.0725], ["N", 0.5, 0.5, 0.0725], ["N", 0.6667, 0.8333, 0.0725], ["N", 0.5, 0.0, 0.0725], ["N", 0.6667, 0.3333, 0.0725], ["N", 0.8333, 0.6667, 0.0725], ["N", 0.8333, 0.1667, 0.0725], ["Ga", 0.0, 0.5, 0.1164], ["Ga", 0.1667, 0.8333, 0.1164], ["Ga", 0.0, 0.0, 0.1164], ["Ga", 0.1667, 0.3333, 0.1164], ["Ga", 0.3333, 0.6667, 0.1164], ["Ga", 0.3333, 0.1667, 0.1164], ["Ga", 0.5, 0.5, 0.1164], ["Ga", 0.6667, 0.8333, 0.1164], ["Ga", 0.5, 0.0, 0.1164], ["Ga", 0.6667, 0.3333, 0.1164], ["Ga", 0.8333, 0.6667, 0.1164], ["Ga", 0.8333, 0.1667, 0.1164], ["N", 0.1667, 0.6667, 0.1307], ["N", 0.3333, 1.0, 0.1307], ["N", 0.1667, 0.1667, 0.1307], ["N", 0.3333, 0.5, 0.1307], ["N", 0.5, 0.8333, 0.1307], ["N", 0.5, 0.3333, 0.1307], ["N", 0.6667, 0.6667, 0.1307], ["N", 0.8333, 1.0, 0.1307], ["N", 0.6667, 0.1667, 0.1307], ["N", 0.8333, 0.5, 0.1307], ["N", 0.0, 0.8333, 0.1307], ["N", 1.0, 0.3333, 0.1307], ["Ga", 0.1667, 0.6667, 0.1746], ["Ga", 0.3333, 1.0, 0.1746], ["Ga", 0.1667, 0.1667, 0.1746], ["Ga", 0.3333, 0.5, 0.1746], ["Ga", 0.5, 0.8333, 0.1746], ["Ga", 0.5, 0.3333, 0.1746], ["Ga", 0.6667, 0.6667, 0.1746], ["Ga", 0.8333, 1.0, 0.1746], ["Ga", 0.6667, 0.1667, 0.1746], ["Ga", 0.8333, 0.5, 0.1746], ["Ga", 0.0, 0.8333, 0.1746], ["Ga", 1.0, 0.3333, 0.1746], ["N", 0.0, 0.5, 0.1889], ["N", 0.1667, 0.8333, 0.1889], ["N", 0.0, 0.0, 0.1889], ["N", 0.1667, 0.3333, 0.1889], ["N", 0.3333, 0.6667, 0.1889], ["N", 0.3333, 0.1667, 0.1889], ["N", 0.5, 0.5, 0.1889], ["N", 0.6667, 0.8333, 0.1889], ["N", 0.5, 0.0, 0.1889], ["N", 0.6667, 0.3333, 0.1889], ["N", 0.8333, 0.6667, 0.1889], ["N", 0.8333, 0.1667, 0.1889], ["Ga", 0.0, 0.5, 0.2328], ["Ga", 0.1667, 0.8333, 0.2328], ["Ga", 0.0, 0.0, 0.2328], ["Ga", 0.1667, 0.3333, 0.2328], ["Ga", 0.3333, 0.6667, 0.2328], ["Ga", 0.3333, 0.1667, 0.2328], ["Ga", 0.5, 0.5, 0.2328], ["Ga", 0.6667, 0.8333, 0.2328], ["Ga", 0.5, 0.0, 0.2328], ["Ga", 0.6667, 0.3333, 0.2328], ["Ga", 0.8333, 0.6667, 0.2328], ["Ga", 0.8333, 0.1667, 0.2328], ["N", 0.1667, 0.6667, 0.2471], ["N", 0.3333, 1.0, 0.2471], ["N", 0.1667, 0.1667, 0.2471], ["N", 0.3333, 0.5, 0.2471], ["N", 0.5, 0.8333, 0.2471], ["N", 0.5, 0.3333, 0.2471], ["N", 0.6667, 0.6667, 0.2471], ["N", 0.8333, 1.0, 0.2471], ["N", 0.6667, 0.1667, 0.2471], ["N", 0.8333, 0.5, 0.2471], ["N", 0.0, 0.8333, 0.2471], ["N", 1.0, 0.3333, 0.2471], ["H", 0.3333, 1.0, 0.27], ["H", 0.1667, 0.1667, 0.27], ["H", 0.3333, 0.5, 0.27], ["H", 0.5, 0.8333, 0.27], ["H", 0.6667, 0.6667, 0.27], ["H", 0.6667, 0.1667, 0.27], ["H", 0.8333, 0.5, 0.27], ["H", 0.0, 0.8333, 0.27], ["H", 1.0, 0.3333, 0.27], ["N", 0.0268, 0.022, 0.6731], ["O", 0.4948, 0.8609, 0.8485], ["O", 0.0721, 0.9283, 0.7847], ["N", 0.0832, 0.3247, 0.7247], ["O", 0.0744, 0.7945, 0.8945], ["Zr", 0.2812, 0.4739, 0.7014], ["O", 0.2681, 0.8249, 0.7737], ["Zr", 0.4775, 0.1579, 0.8193], ["O", 0.3834, 0.9882, 0.9042], ["O", 0.5857, 0.3094, 0.7862], ["N", 0.3143, 0.2359, 0.7204], ["O", 0.4601, 0.4691, 0.6715], ["O", 0.7568, 0.9962, 0.8718], ["Zr", 0.7623, 0.4878, 0.7674], ["O", 0.158, 0.3256, 0.6683], ["O", 0.0106, 0.2641, 0.9007], ["Zr", 0.1592, 0.1333, 0.8072], ["Zr", 0.2147, 0.0359, 0.6984], ["Zr", 0.1958, 0.975, 0.8735], ["O", 0.2109, 0.5957, 0.7213], ["O", 0.3335, 0.6572, 0.6703], ["N", 0.9773, 0.6076, 0.7369], ["N", 0.171, 0.7989, 0.9551], ["Zr", 0.3158, 0.7979, 0.8177], ["O", 0.306, 0.4551, 0.8959], ["Zr", 0.8946, 0.9134, 0.759], ["O", 0.5159, 0.3365, 0.9065], ["O", 0.7488, 0.7564, 0.8319], ["Nb", 0.3045, 0.5156, 0.8103], ["O", 0.8473, 0.345, 0.7189], ["Nb", 0.1747, 0.1687, 0.9392], ["O", 0.6726, 0.0988, 0.7459], ["O", 0.2044, 0.8523, 0.6703], ["N", 0.925, 0.3761, 0.8539], ["O", 0.6071, 0.1562, 0.8516], ["N", 0.8248, 0.6444, 0.9546], ["O", 0.7947, 0.5225, 0.9012], ["Nb", 0.3536, 0.8235, 0.6924], ["O", 0.5004, 0.143, 0.7204], ["O", 0.8859, 0.0287, 0.7219], ["O", 0.3172, 0.9545, 0.8416], ["Zr", 0.858, 0.5115, 0.6958], ["N", 0.7937, 0.1012, 0.8186], ["Nb", 0.9762, 0.4955, 0.8165], ["Zr", 0.9811, 0.6434, 0.9266], ["N", 0.5892, 0.5438, 0.7807], ["N", 0.8188, 0.5347, 0.8205], ["O", 0.4741, 0.0017, 0.9589], ["O", 0.9897, 0.4889, 0.9612], ["Zr", 0.6643, 0.8878, 0.8233], ["O", 0.1533, 0.4998, 0.7813], ["O", 0.3277, 0.141, 0.7849], ["Zr", 0.4898, 0.3276, 0.6947], ["Zr", 0.9201, 0.1809, 0.855], ["Zr", 0.5575, 0.7054, 0.7568], ["O", 0.3594, 0.1592, 0.6667], ["O", 0.4193, 0.5184, 0.7346], ["Zr", 0.5825, 0.9935, 0.8838], ["O", 0.3674, 0.6999, 0.9601], ["O", 0.6029, 0.6193, 0.9032], ["O", 0.5259, 0.8406, 0.9153], ["Nb", 0.9931, 0.1746, 0.6922], ["N", 0.4413, 0.6973, 0.7984], ["N", 0.3288, 0.175, 0.9587], ["N", 0.8422, 0.1671, 0.672], ["N", 0.2209, 0.1476, 0.8991], ["O", 0.8346, 0.6667, 0.6717], ["O", 0.6743, 0.33, 0.6726], ["O", 0.8339, 0.1835, 0.9593], ["O", 0.6719, 0.1991, 0.9062], ["Zr", 0.6789, 0.1602, 0.7026], ["O", 0.6475, 0.4377, 0.7274], ["Zr", 0.144, 0.4844, 0.88], ["O", 0.0261, 0.8882, 0.7252], ["O", 0.28, 0.3416, 0.7892], ["Nb", 0.4466, 0.9764, 0.7509], ["Nb", 0.0986, 0.7961, 0.7526], ["O", 0.3179, 0.1797, 0.8426], ["Zr", 0.9528, 0.771, 0.8183], ["N", 0.8882, 0.3825, 0.7796], ["Nb", 0.3274, 0.8258, 0.9338], ["Zr", 0.7313, 0.3511, 0.8731], ["Zr", 0.3809, 0.334, 0.8738], ["Nb", 0.9825, 0.3279, 0.9391], ["O", 0.6909, 0.8333, 0.6681], ["N", 0.5023, 0.9744, 0.6733], ["N", 0.2124, 0.5749, 0.8386], ["Zr", 0.4256, 0.3363, 0.7624], ["O", 0.9919, 0.5162, 0.6685], ["O", 0.4236, 0.4842, 0.8403], ["N", 0.2665, 0.9071, 0.7246], ["O", 0.0212, 0.0161, 0.9574], ["O", 0.8771, 0.7134, 0.7739], ["O", 0.0004, 0.4796, 0.9089], ["Nb", 0.652, 0.5233, 0.933], ["Zr", 0.6266, 0.5485, 0.8248], ["O", 0.7309, 0.7537, 0.7304], ["O", 0.6361, 0.3417, 0.9581], ["Zr", 0.4933, 0.174, 0.9328], ["O", 0.4926, 0.0026, 0.7952], ["N", 0.5095, 0.5341, 0.9564], ["Zr", 0.4436, 0.6283, 0.9224], ["N", 0.1439, 0.3272, 0.9563], ["N", 0.4684, 0.8409, 0.7311], ["N", 0.717, 0.8974, 0.7778], ["O", 0.9992, 0.1153, 0.7787], ["O", 0.5728, 0.3691, 0.8506], ["Nb", 0.0512, 0.4597, 0.7439], ["O", 0.1134, 0.2543, 0.8394], ["Zr", 0.834, 0.8375, 0.692], ["O", 0.2627, 0.6707, 0.9056], ["O", 0.0546, 0.961, 0.8416], ["N", 0.0898, 0.7027, 0.8156], ["Zr", 0.8285, 0.1468, 0.7763]]}, "definitions": "The barrier for holes is the channel's valence edge less the insulator's, and that for electrons is the insulator's conduction edge less the channel's. By our own rule, the glass's valence edge passes over one filled level for every 20 anions, which in oxides usually puts it 0.2 to 0.7 eV under the highest, and with nitrogen can put it further. Its conduction edge passes over up to as many empty levels that are spread over fewer than ten atoms.", "run_times": ["r²SCAN and HSE06 on the channel's crystal (4 atoms): 11 s on 16 vCPUs (Intel Xeon).", "melt, quench and vibrations of the glass with PET-MAD, 6 runs (106 atoms): 2,060 to 2,138 s each on 4 vCPUs (AMD EPYC).", "r²SCAN relaxation of the glass in the DFT code, 6 runs (106 atoms): 208 to 1,317 s each on 16 vCPUs (AMD EPYC, Intel Xeon).", "levels of the glass in the DFT code, once with HSE06 and twice with dielectric-dependent PBE0, 6 runs (106 atoms): 224 to 548 s each on 16 vCPUs (AMD EPYC, Intel Xeon).", "melt and quench of the insulator on the channel with PET-MAD, 10 runs (282 atoms): 804 to 4,902 s each on 16 vCPUs (AMD EPYC, Intel Xeon).", "r²SCAN relaxation of the stack in the DFT code, 10 runs (372 atoms): 302 to 937 s each on 16 vCPUs (AMD EPYC, Intel Xeon)."]}